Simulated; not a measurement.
{"formula": "Ca3AuGa3Sn2", "space_group": "P-62m", "property": "electric field gradients and quadrupole couplings", "method": {"name": "r²SCAN", "program": "dft", "known_error": "These runs use's own PAW data, which differ from the ground state's."}, "notes": ["The gradients are for atoms at rest. Vzz is the tensor's principal value of largest size. A coupling is the size of eQVzz/h, for the isotope's tabulated quadrupole moment Q (Stone, IAEA, INDC(NDS)-0833, 2021).", "Spin–orbit coupling is left out, which can move the gradients at and beside Au and Sn. In our tests it moved some heavy elements' by next to nothing, and Bi's in Bi₂Se₃ by over half."], "caution": "Some of these results are doubtful; see the notes after them.", "structure": {"cell": {"a": 7.323, "c": 4.501}, "sites": [["Ca", "3f", 0.4084, 0, 0], ["Au", "1a", 0, 0, 0], ["Ga", "3g", 0.77, 0, 0.5], ["Sn", "2d", "1/3", "2/3", 0.5]], "relaxed_in": "r²SCAN", "starting_structure": "a calculated one from the Alexandria database"}, "values": {"sites": {"Ca": {"Vzz_1e21_V_per_m2": -0.97, "asymmetry": 0.18, "isotope": "43Ca", "quadrupole_coupling_size_MHz": 0.961, "highest_NQR_line_MHz": 0.205}, "Au": {"Vzz_1e21_V_per_m2": -4.87, "asymmetry": 0.0, "Vzz_axis": "along c", "isotope": "197Au", "quadrupole_coupling_size_MHz": 64.4, "highest_NQR_line_MHz": 32.2}, "Ga": {"Vzz_1e21_V_per_m2": -3.83, "asymmetry": 0.18, "isotope": "69Ga", "quadrupole_coupling_size_MHz": 15.8, "highest_NQR_line_MHz": 7.96}, "Sn": {"Vzz_1e21_V_per_m2": -26.1, "asymmetry": 0.0}}}, "ground_state": {"method": "r²SCAN", "program": "dft", "energy_above_hull_meV_per_atom": 64, "magnetic_order": "none"}, "notes_on_the_results": {"notes": ["By Löwdin's projections in the DFT code, Au's d orbitals hold 9.55 electrons, and dxy + dx²−y² − (dxz + dyz)/2 − dz² is +0.07, with z along the axis of Vzz. These counts move charge from anions to cations, so they compare only between sites with like neighbours, and to about 0.03 electron. A positive imbalance makes Vzz more positive, but uneven p orbitals, which aren't counted, often outweigh it.", "The gradient at Au is less sure than the known error says. Those of linear gold(I) were 11 to 38% too small, and those of square-planar gold(III) up to 1.9 mm/s off, most of all where the measured one is near zero.", "At Ca, Ga and Sn, a coarser mesh of k-points may change the gradient by up to a quarter, or by 0.04 × 10²¹ V/m² where it is small."]}, "run_times": {"this_property": ["r²SCAN single point with electric field gradients (9 atoms, 2,178 k-points): 60 s on 4 vCPUs (Intel Xeon).", "r²SCAN single point with electric field gradients on a coarser k-mesh as a check (9 atoms, 1,134 k-points): 30 s on 4 vCPUs (Intel Xeon).", "r²SCAN single point (9 atoms, 539 k-points): 31 s on 4 vCPUs (AMD EPYC).", "Together these used 8.1 vCPU-minutes."]}}